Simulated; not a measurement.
{"formula": "Ca2ZrSe4", "space_group": "Pbam", "property": "band gap under pressure", "method": {"name": "r²SCAN+rVV10, from cells of slightly less and more volume with the shape and atoms relaxed, at 0 K", "program": "dft", "known_error": "In our tests of r²SCAN on nine mostly stiff crystals without moments, the gap's dE/d ln V was on average 1.0 eV from the measured one and its dE/dP 7 meV per GPa, though a soft crystal's error per GPa can be many times that."}, "notes": ["The remaining notes are on the crystal's structure and ground state.", "The gap in r²SCAN+rVV10 is typically 20 to 30% too narrow, by our tests."], "structure": {"cell": {"a": 7.302, "b": 12.232, "c": 4.029}, "sites": [["Ca", "4g", 0.0992, 0.3171, 0], ["Zr", "2b", 0, 0, 0.5], ["Se", "4g", 0.2413, 0.046, 0], ["Se", "4h", 0.118, 0.794, 0.5]], "relaxed_in": "r²SCAN+rVV10", "starting_structure": "a calculated one from the Alexandria database"}, "values": {"gap_slope_with_pressure_meV_per_GPa": -48.2, "gap_slope_with_log_volume_eV": 2.61, "least_direct_gap_slope_with_log_volume_eV": 2.61, "hydrostatic_bulk_modulus_GPa": 54.3}, "ground_state": {"method": "r²SCAN+rVV10", "program": "dft", "energy_above_hull_meV_per_atom": 53, "band_gap_eV": 1.11, "magnetic_order": "none"}, "notes_on_the_results": {"notes": ["With 2% less and more volume (steps of 0.02 in ln V), and the shape and atoms relaxed, the pressure changes by +1.14 and −1.04 GPa, which is a bulk modulus of 54.3 GPa. Each 1% of volume changes a by 0.28%, b by 0.46% and c by 0.26%.", "The r²SCAN+rVV10 gap changes by −52 meV when squeezed and by +52 meV when stretched, so dE/d ln V is 2.61 eV and dE/dP is −48.2 meV per GPa.", "The gap stays direct, so the least direct gap has nearly the same slope."]}, "run_times": {"this_property": ["r²SCAN+rVV10 relaxation in a fixed cell, 8 runs (14 atoms, 135 k-points): from 11 s (3 steps) to 24 s (4 steps) on 16 vCPUs (AMD EPYC), summing to 2.3 min.", "r²SCAN+rVV10 single point with band energies, 3 runs (14 atoms, 24 k-points, bands at 39 k-points): 10 to 12 s each on 16 vCPUs (AMD EPYC), summing to 33 s.", "Together these used 46 vCPU-minutes."]}}